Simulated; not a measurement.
{"formula": "LaY2Ni4In2", "space_group": "C2/m", "property": "plasma frequency and Fermi velocity", "method": {"name": "r²SCAN", "program": "The DFT code and BoltzTraP2 26.3.1", "known_error": "In our tests on 28 metals, its plasma frequencies missed the measured ones by 13% in the median and were mostly too high, most of all in the magnets Fe and FeSn, at 1.7 and 2.6 times the measured."}, "notes": ["BoltzTraP2 interpolated the bands from 907 irreducible k-points. The sums over the Fermi surface are at 300 K, without spin–orbit coupling. The plasma frequency is Drude's, unscreened. All electrons are taken to have one mean free path λ, which isn't calculated. Correlations that make electrons heavier are left out."], "structure": {"cell": {"a": 9.919, "b": 4.334, "c": 8.429, "beta": 95.26}, "sites": [["La", "2a", 0, 0, 0], ["Y", "4i", 0.3703, 0, 0.6143], ["Ni", "4i", 0.0769, 0, 0.6174], ["Ni", "4i", 0.2627, 0, 0.9185], ["In", "4i", 0.3221, 0, 0.2281]], "relaxed_in": "r²SCAN", "starting_structure": "a calculated one from the Open Quantum Materials Database"}, "values": {"plasma_frequency_eV": 3.0, "rms_fermi_velocity_1e5_m_per_s": 3.1, "resistivity_times_mean_free_path_1e-16_ohm_m2": 19.1, "lowest_plasma_frequency_eV": 2.27, "highest_plasma_frequency_eV": 3.9, "resistivity_times_mean_free_path_along_best_axis_1e-16_ohm_m2": 12.7, "resistivity_times_mean_free_path_along_worst_axis_1e-16_ohm_m2": 28.3}, "ground_state": {"method": "r²SCAN", "program": "dft", "energy_above_hull_meV_per_atom": 66, "magnetic_order": "none"}, "notes_on_the_results": {"notes": ["The plasma frequency is 3.90 eV along b, 2.58 at 6° from [101] and 2.27 at 15° from [10−1], with a root mean square of 3.00. On their own k-mesh, these sums have 0.72 states per eV and atom at the Fermi level.", "The resistivity times λ is 12.7 × 10⁻¹⁶ Ω m² along b, 23.3 at 15° from [101] and 28.3 at 23° from c, with a harmonic mean of 19.1."]}, "run_times": {"this_property": ["r²SCAN single point with band energies, 5 runs (9 atoms, 288 k-points): from 14 s (bands at 124 k-points) to 28 s (bands at 907 k-points) on 16 vCPUs (AMD EPYC), summing to 96 s.", "BoltzTraP2, band interpolation and Boltzmann transport, 3 runs (9 atoms, 8 bands): from 3 s (124 irreducible k-points) to 9 s (907 irreducible k-points) on 4 vCPUs (AMD EPYC), summing to 16 s.", "Together these used 27 vCPU-minutes."]}}